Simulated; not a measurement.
{"formula": "TiNbCo4", "space_group": "F-43m", "property": "magnetic ground state among collinear orders", "method": {"name": "r²SCAN", "program": "dft", "known_error": "On metals of V to Ni other than oxides and halides in our tests, it told rightly whether a magnet has a net moment or is an antiferromagnet in 82 of 96, made strong magnets' net moments 14% too large on average, and gave moments to 13 of 22 that have no magnetic order. Its competing phases and elements may have used any of our builds. Put on one zero, their energies agreed within 0.13 meV per atom in nine of ten, but about one magnetic run in fifty ended in another state."}, "notes": ["The moments are spins alone, and a site's is that within a sphere whose radius is about 0.4 of its atom's shortest bond.", "The polarisation is averaged over about 0.1 eV.", "Moments that are too large can reverse the polarisation's sign, as they do in iron.", "r²SCAN puts the magnetic metals Cr, Fe and Co too low in energy beside many of their compounds, so one that has been made can seem unstable, most of all where that element is among its competing phases.", "In our tests r²SCAN made most magnetic metals' net moments too large, a few by over half. A weak moment can be several times too large, and even a large one may not be real."], "caution": "Some of these results are doubtful; see the notes after them.", "structure": {"cell": {"a": 6.722}, "sites": [["Ti", "4a", 0, 0, 0], ["Nb", "4c", 0.25, 0.25, 0.25], ["Co", "16e", 0.6249, 0.6249, 0.6249]], "relaxed_in": "r²SCAN", "starting_structure": "a calculated one from the Alexandria database"}, "values": {"magnetic_order": "ferromagnetic", "kind_of_order_is_decided_in_this_method": true, "net_moment_μB_per_formula_unit": 5.34, "magnetisation_T": 0.82, "site_moments_μB": {"Ti": -0.2, "Co": 1.51}, "spin_polarisation_at_fermi_level_percent": 45, "list_of_orders": [{"order": "parallel spins", "energy_meV_per_magnetic_atom": 0}, {"order": "spins opposed in 1/4 of the Co–Co pairs at 2.38 Å and half at 4.12 Å", "energy_meV_per_magnetic_atom": 35}, {"order": "spins opposed in 1/3 of the Co–Co pairs at 2.38 Å and 2/3 at 4.12 Å", "energy_meV_per_magnetic_atom": 76}, {"order": "spins opposed in 2/3 of the Co–Co pairs at 2.38 Å and 1/3 at 4.12 Å", "energy_meV_per_magnetic_atom": 81}]}, "ground_state": {"method": "r²SCAN", "program": "dft", "energy_above_hull_meV_per_atom": 60}, "notes_on_the_results": {"notes": ["By their coarse meshes of k-points, the list's energies can be several meV off.", "This is the lowest state found from eight collinear starts. The list's distances and energies, per Co, are from rougher runs with fewer k-points, on the structure relaxed from parallel spins. With the two compared states relaxed and with the full k-points, the best other state lies 26 meV per Co higher. The list leaves out further states, from +55 up.", "The best other state, which lay at +35 meV per Co in the rougher runs, has relaxed into a structure that differs from the ground state's by a strain of up to 1.7% and shifts of up to 0.02 Å. A start with parallel spins that is relaxed from there reaches no clearly lower form."]}}